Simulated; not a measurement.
{"series": "Zn in place of Cu at the interfaces of CuAl2 (θ phase)", "what_changes": "the other material or the faces that meet", "about": "These values are gathered from the members' own records, and the series may have further members that aren't given here. A pair of members is compared in the methods that have both. The methods disagree on it if two put it in opposite orders, each by more than any stated margin, and it's otherwise too close to tell if one is within that margin. Signs are counted likewise. A percentage is null where the mean size is within the margin. Agreement between methods doesn't show that they're right.", "quantities": [{"quantity": "segregation energy, in eV: the guest's lowest form at the interface less its lowest in the bulk, so negative where it's bound", "methods_and_checks": [{"for": ["coincidence interface of Al-terminated θ-CuAl2(001) with two sheets of graphene"], "about": "r²SCAN+rVV10 relaxations, from a learned potential's search, with the other methods as single points on those structures, scaled to their own lattices. They're at 0 K, with one guest in a small periodic cell. A guest is kept to its named sort of site, in the bulk too, though it may prefer another. In our tests on 6 cases at interfaces, twice the area moved the lowest segregation energy by 0.04 eV on average (8% of the mean size, and at most 0.11 eV), and the change in the work of separation by 0.07 eV on average (8% of the mean size, and at most 0.18 eV). Harder searches on other potentials found a form over 0.05 eV lower, in the bulk or at the interface, in none of 20 random cases, and on the faces in 4 of 20. None of those tests had a compound wire or SiO2. Too few measurements could be compared to pass or fail our segregation energies at interfaces. Against the only one, a loosely measured enthalpy at Al's interface with Al₂O₃, r²SCAN bound the guest too weakly, by 57% of the measured size."}, {"for": ["coincidence interface of Al-terminated θ-CuAl2(001) with TiN(001)"], "about": "r²SCAN relaxations, from a learned potential's search, with the other methods as single points on those structures, scaled to their own lattices. They're at 0 K, with one guest in a small periodic cell. A guest is kept to its named sort of site, in the bulk too, though it may prefer another. In our tests on 6 cases at interfaces, twice the area moved the lowest segregation energy by 0.04 eV on average (8% of the mean size, and at most 0.11 eV), and the change in the work of separation by 0.07 eV on average (8% of the mean size, and at most 0.18 eV). Harder searches on other potentials found a form over 0.05 eV lower, in the bulk or at the interface, in none of 20 random cases, and on the faces in 4 of 20. None of those tests had a compound wire or SiO2. Too few measurements could be compared to pass or fail our segregation energies at interfaces. Against the only one, a loosely measured enthalpy at Al's interface with Al₂O₃, r²SCAN bound the guest too weakly, by 57% of the measured size."}], "members": [{"member": "coincidence interface of Al-terminated θ-CuAl2(001) with two sheets of graphene", "note": "In RPBE+D4, at the interface, the program questioned a state or an energy (dispersion_reference_change).", "r²SCAN+rVV10": -0.08, "rev-vdW-DF2": -0.08, "RPBE+D4": -0.14}, {"member": "coincidence interface of Al-terminated θ-CuAl2(001) with TiN(001)", "r²SCAN": 0.19, "PBEsol": 0.17, "RPBE": 0.17}]}, {"quantity": "change in the ideal work of separation, in eV for each guest, when the interface is parted into two free faces, with the guest on the face of the wire", "methods_and_checks": [{"for": ["coincidence interface of Al-terminated θ-CuAl2(001) with two sheets of graphene"], "about": "r²SCAN+rVV10 relaxations, from a learned potential's search, with the other methods as single points on those structures, scaled to their own lattices. They're at 0 K, with one guest in a small periodic cell. A guest is kept to its named sort of site, in the bulk too, though it may prefer another. In our tests on 6 cases at interfaces, twice the area moved the lowest segregation energy by 0.04 eV on average (8% of the mean size, and at most 0.11 eV), and the change in the work of separation by 0.07 eV on average (8% of the mean size, and at most 0.18 eV). Harder searches on other potentials found a form over 0.05 eV lower, in the bulk or at the interface, in none of 20 random cases, and on the faces in 4 of 20. None of those tests had a compound wire or SiO2. This sort missed its lab check, of the sign of a guest's effect on adhesion. With the guest in the lowest form that counted on either face, r²SCAN (in some cases r²SCAN+rVV10) had the right sign in 12 of 13 cases where it lowers a measured adhesion, and in 6 of 11 where it raises one (3 of 11 before we found values on oxides' faces unsound, and stopped counting them). With the guest kept on the wire's face those were 9 of 13 and 9 of 11. Most of the measurements are loose, and a bare face can be far more reactive than a real one."}, {"for": ["coincidence interface of Al-terminated θ-CuAl2(001) with TiN(001)"], "about": "r²SCAN relaxations, from a learned potential's search, with the other methods as single points on those structures, scaled to their own lattices. They're at 0 K, with one guest in a small periodic cell. A guest is kept to its named sort of site, in the bulk too, though it may prefer another. In our tests on 6 cases at interfaces, twice the area moved the lowest segregation energy by 0.04 eV on average (8% of the mean size, and at most 0.11 eV), and the change in the work of separation by 0.07 eV on average (8% of the mean size, and at most 0.18 eV). Harder searches on other potentials found a form over 0.05 eV lower, in the bulk or at the interface, in none of 20 random cases, and on the faces in 4 of 20. None of those tests had a compound wire or SiO2. This sort missed its lab check, of the sign of a guest's effect on adhesion. With the guest in the lowest form that counted on either face, r²SCAN (in some cases r²SCAN+rVV10) had the right sign in 12 of 13 cases where it lowers a measured adhesion, and in 6 of 11 where it raises one (3 of 11 before we found values on oxides' faces unsound, and stopped counting them). With the guest kept on the wire's face those were 9 of 13 and 9 of 11. Most of the measurements are loose, and a bare face can be far more reactive than a real one."}], "members": [{"member": "coincidence interface of Al-terminated θ-CuAl2(001) with two sheets of graphene", "note": "In RPBE+D4, at the interface, the program questioned a state or an energy (dispersion_reference_change). In RPBE+D4, on the faces, the program questioned a state or an energy (dispersion_reference_change).", "r²SCAN+rVV10": 0.03, "rev-vdW-DF2": 0.02, "RPBE+D4": 0.03}, {"member": "coincidence interface of Al-terminated θ-CuAl2(001) with TiN(001)", "r²SCAN": -0.23, "PBEsol": -0.19, "RPBE": -0.21}]}]}